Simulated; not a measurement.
{"material": "amorphous Ge₂₅Sb₁₈Se₅₇", "nominal_atomic_percent": {"Ge": 25.0, "Sb": 18.0, "Se": 57.0}, "how_its_cells_were_made": "A learned potential (a NEP) cooled 6 melts of about 100 atoms (starting temperature 1200 K) at 0.7 K/ps, under 0.3 GPa, and another, PET-MAD, annealed them. VASP, in r²SCAN+rVV10 without spin, then relaxed each glass's atoms and volume at 0 K. The melts were cooled under a load, which was chosen to bring six trial glasses near their measured densities. So fast a quench leaves more disorder than a real glass has, and the composition may really crystallise or unmix.", "cells": 6, "density": {"method": "The volume that VASP's r²SCAN+rVV10 gave after the learned potential's quench.", "known_error": "It was about 4% under the measured density in 32 chalcogenide glasses and films.", "g_per_cm3": 4.84}, "thermal_conductivity": {"method": "Calculated by the harmonic theory of Allen and Feldman, in r²SCAN+rVV10 without spin, by our plane-wave PAW DFT code. That relaxed each cell's atoms again at its volume, to 0.003 eV/Å, and found its force constants by perturbation theory, at 300 eV and Γ. They were interpolated to 4×4×4 wavevectors, with the long-ranged forces of the Born charges. A mode's diffusivity sums its couplings to the others by the heat flux, and we gave that sum's delta function a Gaussian's standard deviation of 0.37 to 0.38 meV, which is four spacings of the lower half of the modes. The modes have Bose–Einstein statistics, and the structure is frozen at every temperature. Anharmonicity, the long free paths of sound waves, any electrons' heat and a film's interfaces are left out.", "known_error": "It usually reads low, and it failed its check on changes. For about 35 chalcogenide glasses and films at room temperature, it gave a median of about 0.75 of the measured value, and 0.6 to 1.15 for eight in ten. Most bulk selenides read about 0.7, as did Ge₂Sb₂Te₅, the best-measured film, while one laboratory's films and two Te-rich glasses mostly read high. It followed the changes among bulk Ge–Ga–Se glasses, but among like tellurides it did worse than assuming none. Other temperatures are unchecked, and many such glasses soften or crystallise below 600 K.", "numerical_tests": "In tests on about ten chalcogenide cells, another k-point moved the value at 300 K by up to 4%, and the recommended 500 eV by about 1% at most. Leaving out the Born charges' forces lowered it by 2 to 6%. VASP's force constants, with our own sum, gave 7% more in one cell. Twice the atoms moved GeSe₂'s by −1 ± 3%.", "at_300_k_w_per_m_k": 0.164, "its_standard_error_over_the_cells": 0.002, "by_cell_at_300_k_w_per_m_k": {"1": 0.167, "2": 0.164, "3": 0.161, "4": 0.16, "5": 0.162, "6": 0.171}, "thermal_diffusivity_at_300_k_mm2_per_s": 0.121, "by_temperature_w_per_m_k": {"100 K": 0.148, "150 K": 0.157, "200 K": 0.161, "250 K": 0.163, "300 K": 0.164, "400 K": 0.165, "500 K": 0.166, "600 K": 0.166}}, "minimum_thermal_conductivity": {"method": "Cahill and Pohl's formula, for comparison, with the speeds of sound from Voigt's averages of VASP's r²SCAN+rVV10 elastic constants. For those a learned potential proposed how the ions follow a strain.", "known_error": "It reads high. For about 35 chalcogenides, the value at 300 K was a median 1.3 times the measured one, and 1.1 to 2.1 for eight in ten. Such cells' Young's moduli average about 14% under the measured ones, so the speeds are probably a little low.", "longitudinal_and_transverse_speeds_km_per_s": [2.38, 1.31], "at_300_k_w_per_m_k": 0.29, "at_high_temperature_w_per_m_k": 0.29}, "thermodynamics": {"method": "Our harmonic sums over the same r²SCAN+rVV10 modes of our DFT code, at constant volume.", "known_error": "They weren't checked against measurements. They leave out anharmonicity, expansion, the glass transition and the configurational entropy.", "heat_capacity_j_per_g_k": {"100 K": 0.211, "150 K": 0.248, "200 K": 0.266, "250 K": 0.275, "300 K": 0.28, "400 K": 0.286, "500 K": 0.288, "600 K": 0.29}, "vibrational_entropy_at_300_k_j_per_k_and_mole_of_atoms": 42.0, "zero_point_energy_mev_per_atom": 25.1}, "vibrations": {"method": "Our sums over the same harmonic r²SCAN+rVV10 modes and Allen–Feldman diffusivities of our DFT code, with the cells pooled. A participation ratio is 1 where all atoms share a mode's energy equally.", "known_error": "They weren't checked against measurements. In four cells of various glasses, VASP's wavenumbers agreed within about 5 cm⁻¹ (root mean square). So small a cell describes the lowest band poorly, and overstates a localised mode's participation ratio.", "columns": ["per cent of the modes", "their mean diffusivity in mm²/s", "per cent of the conductivity at 300 K", "their mean participation ratio at Γ", "per cent of the infrared intensity at Γ, by the Born charges of every cell"], "by_wavenumber_per_cm": {"0 to 20": [1.9, 0.554, 9.2, 0.41, 0.5], "20 to 40": [8.4, 0.307, 22.2, 0.47, 1.9], "40 to 60": [11.1, 0.22, 21.1, 0.47, 3.2], "60 to 80": [11.7, 0.159, 15.9, 0.47, 4.5], "80 to 100": [10.9, 0.128, 11.9, 0.44, 6.1], "100 to 120": [8.2, 0.091, 6.3, 0.37, 5.7], "120 to 140": [5.1, 0.056, 2.4, 0.24, 5.2], "140 to 160": [4.2, 0.036, 1.3, 0.14, 8.6], "160 to 180": [5.4, 0.045, 2.0, 0.15, 12.3], "180 to 200": [7.8, 0.048, 3.0, 0.21, 13.1], "200 to 220": [7.9, 0.036, 2.3, 0.18, 9.0], "220 to 240": [4.1, 0.02, 0.6, 0.09, 6.1], "240 to 260": [3.7, 0.02, 0.6, 0.09, 6.9], "260 to 280": [4.3, 0.02, 0.6, 0.09, 7.4], "280 to 300": [4.0, 0.018, 0.5, 0.07, 7.2], "300 to 320": [1.2, 0.01, 0.1, 0.05, 2.2], "320 to 340": [0.2, 0.001, 0.0, 0.03, 0.2]}}, "dielectric_response": {"method": "Perturbation theory in r²SCAN+rVV10 by our DFT code, on one shifted k-point, with the ions' part from the harmonic modes at Γ. One soft mode can dominate that part in a cell, so these are medians over every cell.", "known_error": "These weren't checked against measurements, and defect levels in a quenched cell's gap can inflate them. In 99 chalcogenide cells the electronic constant was a median 6% above that of a method in VASP, and the static one 9%. In every cell, the program warned that the k-points may be too few for this response.", "electronic_dielectric_constant": 9.5, "static_dielectric_constant": 19.6, "mean_born_charges_e": {"Ge": 2.26, "Sb": 2.61, "Se": -1.78}}, "run_times": ["r²SCAN+rVV10 relaxation, perturbation theory with a field and Allen–Feldman sums in our DFT code, 6 runs (100 atoms): 835 to 1,168 s each on 16 vCPUs (AMD EPYC)."]}